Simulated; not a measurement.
{"material": "amorphous SiO₂/largely crystalline HfO₂ with an oxide layer of 75% Na and 25% Li", "family": "dipole layers between amorphous silica and largely crystalline hafnia", "design": {"dopant": "Li", "codopant": "Na", "share": 75}, "added_cations_1e14_per_cm2": {"Li": 1.81, "Na": 5.44}, "method": "Learned potentials made this structure. NEP89 quenched the two films, and PET-MAD relaxed them, and then, with every mass set to 25 u, melted the middle of the stack at 5000 K, held it at 3200 K for 4.5 ps, cooled it to 1400 K in 9 ps and then to 100 K, and relaxed it. r²SCAN at 500 eV (PAW, Γ point, dipole correction) then relaxed it for up to 12 steps, towards 0.12 eV/Å. Atoms tagged 0 stayed where the potentials put them, and those tagged 2 moved as one body. The undoped stacks' and crystalline oxides' values were calculated beforehand in the DFT code, with the same PAW files. A threshold shift is the vacuum step of a blank, which is the same stack with a layer of HfO₂, less this stack's.", "check_against_measurements": "This method missed its check: for six elements, differences between mean shifts were 0.32 V off, where 0.25 was allowed and predicting no change gives 0.44. That supports a large change's direction, and not its size. The other quantities are unchecked. No measured shift was compared for Li. No measured shift was compared for Na.", "limits": "There is no silicon channel, gate metal or fixed charge, and the layer was put at the interface by hand. The potentials have no explicit long-range electrostatics. PET-MAD's energies favour large dipoles more than r²SCAN's do, so it probably exaggerates differences between layers. The slab's free faces can set its gap. The melt's height is fixed by an assumed volume for each oxide, which the added thickness mostly repeats.", "note": "This is one small glass. Its step scatters from glass to glass by 0.6 to 1.2 V, depending on the layer, so only the mean of many is a prediction. A state's shares are as the DFT code divides it among the atoms, and another division would give other shares.", "zero_of_the_shifts": "The blank only adds HfO₂ to HfO₂, which should shift nothing, yet its vacuum step lies 0.26 ± 0.05 V from that of the stack with no layer, for an unknown cause. So the zero of these shifts is unsure by about that much, and those from the blank were mostly more negative than the measured ones.", "threshold_shift_of_all_cells_V": {"mean": -1.454, "standard_error": 0.088, "cells": 125, "mean_from_the_stack_with_no_layer": -1.189}, "r2SCAN": {"vacuum_step_hafnia_less_silica_eV": 0.191, "slab_gap_eV": 3.888, "highest_filled_state_shares": {"O": 0.95, "Si": 0.0, "Hf": 0.04, "Na": 0.0, "Li": 0.0}, "lowest_empty_state_shares": {"O": 0.65, "Si": 0.19, "Hf": 0.07, "Na": 0.06, "Li": 0.02}, "threshold_shift_V": -1.784, "largest_force_left_eV_per_angstrom": 0.075, "dopants": {"Li": {"effective_coordination_number": 3.76, "oxygen_bond_angstrom": 2.003, "share_of_its_oxygens_on_Si": 0.12, "share_of_its_oxygens_on_Hf": 1.0}, "Na": {"effective_coordination_number": 4.48, "oxygen_bond_angstrom": 2.389, "share_of_its_oxygens_on_Si": 0.3, "share_of_its_oxygens_on_Hf": 0.74}}, "Si_O_Si_bridges": 46, "oxygens_on_one_Si": 4, "O_O_bonds": 0}, "structure_from_the_learned_potentials": {"cell_angstrom": [10.5, 10.5, 28.0], "elements": "O O O Si O O Si O O Si Si Si O O Si Si O Si O Si O Si Si Si O O Si O Si O O O Si Si O O Si O O Si O O Si O O O O O O O O O O Si O Si Si O O Si O O O O O O O O Si O O O O O O O Hf Hf Hf Hf Hf Hf O Hf O Hf O O O O Hf O Hf O O O Hf O O Hf O O O O O O Hf Hf O O O O Hf Hf O O O O O O O O O O Hf O O O O O Hf Hf Hf Hf O Hf O Hf O O O O O Hf Na Na O Li O O Na Na Na Na O Li", "tags": "100100001000001110111101111100100010100001000010111100110001100001110101211222212111111212221122221122111111212121212111212221212211222212121221111111111111", "positions_angstrom": [[1.488, 10.082, 12.68], [1.394, 6.51, 7.484], [8.62, 4.161, 5.227], [0.045, 6.574, 11.328], [8.257, 10.079, 8.766], [5.277, 7.773, 5.699], [3.845, 8.242, 6.266], [9.301, 0.424, 6.665], [5.019, 8.337, 10.203], [4.896, 7.31, 8.977], [1.675, 0.043, 8.852], [8.517, 4.153, 8.355], [9.757, 8.275, 7.398], [2.667, 0.768, 7.815], [8.301, 10.268, 10.385], [7.106, 2.381, 11.086], [5.808, 1.988, 11.992], [6.628, 7.547, 6.552], [4.38, 5.948, 9.735], [2.764, 0.14, 11.84], [4.096, 2.061, 9.98], [4.892, 7.09, 13.721], [4.367, 3.67, 6.27], [5.533, 9.039, 11.547], [8.26, 1.3, 10.921], [8.932, 6.217, 11.73], [7.851, 5.165, 11.166], [0.327, 7.866, 12.3], [2.022, 5.938, 6.102], [6.277, 7.185, 8.119], [9.735, 9.725, 10.921], [3.202, 4.806, 6.135], [3.911, 0.792, 6.805], [8.727, 9.536, 7.316], [6.513, 2.726, 9.605], [3.847, 7.892, 7.87], [10.463, 9.453, 12.368], [3.892, 2.138, 5.847], [4.679, 3.568, 7.859], [0.535, 7.675, 8.205], [0.061, 2.708, 6.396], [6.35, 5.701, 11.381], [7.195, 4.681, 5.897], [7.486, 8.92, 6.485], [1.434, 8.998, 8.448], [0.747, 5.16, 5.385], [9.495, 9.952, 13.524], [3.81, 9.864, 6.024], [0.172, 7.022, 9.739], [6.958, 9.678, 11.109], [5.892, 8.159, 12.868], [3.099, 1.674, 12.3], [7.202, 4.192, 7.435], [10.064, 4.243, 6.046], [6.926, 8.277, 15.556], [4.722, 5.527, 11.271], [5.148, 2.332, 8.787], [7.341, 6.294, 5.836], [0.371, 0.977, 8.651], [4.296, 2.45, 11.539], [2.279, 0.042, 10.325], [2.702, 7.331, 5.512], [9.688, 4.899, 7.498], [8.979, 2.593, 8.471], [5.714, 4.137, 5.419], [0.901, 5.353, 11.959], [4.206, 4.048, 11.663], [8.286, 4.998, 9.658], [9.943, 1.676, 7.52], [4.076, 6.418, 12.448], [5.21, 1.019, 7.801], [4.228, 9.918, 12.055], [9.944, 0.979, 22.773], [1.704, 2.888, 14.853], [10.105, 10.054, 19.159], [1.195, 3.372, 20.757], [2.948, 4.79, 21.238], [1.195, 2.127, 22.345], [8.201, 7.372, 22.348], [8.426, 9.547, 15.237], [6.447, 4.791, 21.238], [8.18, 3.906, 18.047], [9.575, 2.354, 18.476], [8.439, 0.658, 18.62], [9.044, 10.327, 16.905], [2.924, 1.66, 16.142], [7.134, 0.664, 15.043], [8.206, 8.621, 20.766], [3.943, 7.836, 14.729], [1.197, 5.9, 20.958], [9.948, 10.036, 21.251], [1.199, 8.622, 20.765], [1.162, 9.508, 17.976], [1.636, 2.195, 17.543], [9.951, 8.668, 22.728], [2.946, 8.67, 22.721], [8.196, 2.125, 22.343], [2.945, 3.422, 22.713], [4.814, 5.207, 16.866], [6.33, 6.597, 16.496], [9.946, 3.421, 22.718], [4.696, 0.652, 20.954], [0.763, 7.633, 17.437], [9.725, 4.871, 14.421], [6.641, 10.063, 19.093], [1.502, 6.05, 15.126], [4.865, 9.474, 18.402], [0.862, 3.632, 18.639], [4.698, 5.904, 20.95], [4.311, 2.469, 17.558], [6.444, 3.421, 22.709], [2.74, 4.606, 19.015], [2.945, 10.038, 21.247], [6.076, 1.803, 16.294], [2.951, 6.227, 22.766], [6.532, 4.655, 19.042], [8.199, 0.648, 20.959], [9.78, 4.865, 19.196], [10.486, 4.336, 16.923], [7.07, 2.051, 18.128], [2.946, 0.982, 22.769], [4.785, 0.116, 16.779], [1.194, 0.65, 20.96], [4.694, 3.378, 20.755], [6.446, 10.039, 21.247], [7.159, 3.59, 16.176], [6.448, 6.228, 22.766], [1.894, 10.335, 16.297], [8.202, 3.372, 20.757], [8.199, 5.901, 20.954], [1.049, 4.608, 13.922], [4.622, 4.096, 18.511], [4.695, 2.128, 22.339], [4.7, 7.374, 22.345], [9.947, 6.226, 22.771], [9.948, 4.787, 21.243], [4.584, 2.332, 15.049], [1.198, 7.373, 22.349], [5.204, 7.704, 17.718], [6.449, 8.67, 22.718], [2.908, 9.722, 18.963], [4.698, 8.626, 20.762], [6.444, 0.981, 22.767], [10.224, 6.275, 16.209], [3.084, 6.696, 16.703], [8.084, 6.739, 13.779], [8.194, 6.027, 17.109], [5.141, 4.249, 15.223], [9.55, 7.804, 15.168], [7.83, 3.66, 11.83], [1.726, 8.424, 14.61], [5.202, 9.735, 14.74], [8.143, 3.226, 14.184], [8.954, 7.189, 19.131], [5.873, 5.995, 14.466], [0.319, 2.661, 16.168]]}, "structure_after_r2SCAN": {"cell_angstrom": [10.5, 10.5, 28.0], "elements": "O O O Si O O Si O O Si Si Si O O Si Si O Si O Si O Si Si Si O O Si O Si O O O Si Si O O Si O O Si O O Si O O O O O O O O O O Si O Si Si O O Si O O O O O O O O Si O O O O O O O Hf Hf Hf Hf Hf Hf O Hf O Hf O O O O Hf O Hf O O O Hf O O Hf O O O O O O Hf Hf O O O O Hf Hf O O O O O O O O O O Hf O O O O O Hf Hf Hf Hf O Hf O Hf O O O O O Hf Na Na O Li O O Na Na Na Na O Li", "tags": "100100001000001110111101111100100010100001000010111100110001100001110101211222212111111212221122221122111111212121212111212221212211222212121221111111111111", "positions_angstrom": [[1.506, 10.156, 12.643], [1.394, 6.51, 7.484], [8.62, 4.161, 5.227], [0.033, 6.677, 11.346], [8.257, 10.079, 8.766], [5.277, 7.773, 5.699], [3.845, 8.242, 6.266], [9.301, 0.424, 6.665], [5.057, 8.414, 10.126], [4.896, 7.31, 8.977], [1.675, 0.043, 8.852], [8.517, 4.153, 8.355], [9.757, 8.275, 7.398], [2.667, 0.768, 7.815], [8.346, 10.39, 10.355], [7.116, 2.441, 11.091], [5.817, 2.033, 11.978], [6.628, 7.547, 6.552], [4.334, 6.004, 9.767], [2.781, 0.221, 11.812], [4.097, 2.117, 9.989], [5.024, 7.338, 13.665], [4.367, 3.67, 6.27], [5.564, 9.173, 11.438], [8.322, 1.422, 10.887], [8.921, 6.289, 11.693], [7.845, 5.237, 11.148], [0.186, 8.006, 12.284], [2.022, 5.938, 6.102], [6.277, 7.185, 8.119], [9.8, 9.84, 10.811], [3.202, 4.806, 6.135], [3.911, 0.792, 6.805], [8.727, 9.536, 7.316], [6.517, 2.738, 9.591], [3.847, 7.892, 7.87], [10.457, 9.608, 12.302], [3.892, 2.138, 5.847], [4.679, 3.568, 7.859], [0.535, 7.675, 8.205], [0.061, 2.708, 6.396], [6.353, 5.79, 11.309], [7.195, 4.681, 5.897], [7.486, 8.92, 6.485], [1.434, 8.998, 8.448], [0.747, 5.16, 5.385], [9.444, 10.296, 13.31], [3.81, 9.864, 6.024], [0.175, 7.054, 9.733], [6.951, 9.871, 11.01], [5.997, 8.32, 12.729], [3.116, 1.74, 12.305], [7.202, 4.192, 7.435], [10.064, 4.243, 6.046], [7.056, 8.699, 15.4], [4.729, 5.612, 11.306], [5.148, 2.332, 8.787], [7.341, 6.294, 5.836], [0.371, 0.977, 8.651], [4.311, 2.528, 11.552], [2.281, 0.096, 10.308], [2.702, 7.331, 5.512], [9.688, 4.899, 7.498], [8.979, 2.593, 8.471], [5.714, 4.137, 5.419], [0.931, 5.531, 12.028], [4.234, 4.125, 11.674], [8.294, 5.008, 9.646], [9.943, 1.676, 7.52], [4.152, 6.54, 12.49], [5.21, 1.019, 7.801], [4.245, 10.006, 11.963], [10.144, 1.705, 22.537], [1.784, 3.238, 14.823], [10.287, 10.812, 18.946], [1.394, 4.099, 20.521], [3.147, 5.516, 21.002], [1.394, 2.853, 22.108], [8.4, 8.098, 22.112], [8.485, 10.03, 15.099], [6.646, 5.517, 21.001], [8.241, 4.513, 17.916], [9.698, 3.029, 17.956], [8.584, 1.32, 18.395], [9.077, 10.886, 16.738], [3.02, 2.131, 16.055], [7.22, 1.177, 14.892], [8.406, 9.347, 20.529], [4.143, 8.159, 14.676], [1.396, 6.626, 20.721], [10.147, 10.762, 21.015], [1.398, 9.348, 20.528], [1.371, 10.126, 17.911], [1.766, 2.575, 17.545], [10.15, 9.394, 22.491], [3.146, 9.396, 22.485], [8.395, 2.851, 22.107], [3.144, 4.148, 22.477], [4.904, 5.696, 16.695], [6.458, 7.023, 16.39], [10.145, 4.147, 22.482], [4.895, 1.378, 20.718], [0.929, 8.25, 17.409], [9.781, 5.346, 14.507], [6.828, 10.687, 18.864], [1.589, 6.74, 14.91], [5.07, 9.975, 18.264], [1.127, 4.254, 18.399], [4.897, 6.63, 20.714], [4.422, 2.947, 17.445], [6.643, 4.147, 22.472], [2.971, 5.24, 18.81], [3.144, 10.764, 21.011], [6.158, 2.289, 16.182], [3.15, 6.953, 22.53], [6.649, 5.399, 18.834], [8.398, 1.374, 20.722], [9.994, 5.463, 18.884], [11.316, 5.033, 16.627], [7.126, 2.699, 18.089], [3.145, 1.708, 22.533], [4.951, 0.586, 16.622], [1.393, 1.376, 20.724], [4.893, 4.104, 20.518], [6.645, 10.765, 21.01], [7.201, 4.139, 16.077], [6.647, 6.954, 22.529], [2.06, 10.794, 16.154], [8.401, 4.098, 20.52], [8.398, 6.627, 20.718], [1.119, 5.056, 14.084], [4.799, 4.591, 18.343], [4.894, 2.854, 22.102], [4.898, 8.1, 22.108], [10.146, 6.952, 22.534], [10.147, 5.514, 21.006], [4.696, 2.836, 14.946], [1.397, 8.099, 22.113], [5.411, 8.195, 17.62], [6.648, 9.396, 22.482], [3.137, 10.393, 18.801], [4.896, 9.352, 20.526], [6.643, 1.707, 22.531], [10.427, 6.896, 16.19], [3.146, 7.075, 16.687], [8.313, 7.126, 13.751], [8.392, 6.52, 16.941], [5.311, 4.696, 15.117], [9.739, 8.39, 15.136], [7.805, 3.745, 11.827], [1.951, 8.959, 14.66], [5.321, 10.114, 14.619], [8.277, 3.655, 14.165], [9.042, 7.907, 18.882], [6.081, 6.327, 14.386], [0.36, 2.99, 16.231]]}, "run_times": ["melt and quench of 2 cells with the learned potential PET-MAD, 64 runs (156 atoms): 2,071 to 7,393 s each on 4 vCPUs (AMD EPYC, Intel Xeon).", "r²SCAN relaxation, 126 runs (156 atoms): 105 to 1,042 s each on 16 vCPUs (AMD EPYC, Intel Xeon).", "HSE06 single point, 4 runs (156 atoms): 309 to 415 s each on 16 vCPUs (AMD EPYC)."]}